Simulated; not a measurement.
{"property": "hyperfine couplings of a paramagnetic defect, as ESR and ENDOR would see them", "host": "SiGe, ordered as zinc blende (the real alloy is random)", "formula": "SiGe", "defect": "Tc on a site of Si", "symbol": "Tc_Si", "charge": 0, "spin_S": "1/2", "method": "Every coupling is calculated by DFT, and not measured, in the plane-wave PAW program VASP 6.6.1 (a patched build), with the tensors as in Szász, Hornos, Marsman and Gali (Phys. Rev. B 88, 075202). Each is under its method's name: the screened hybrid HSE06; DD-PBE0, an unscreened hybrid with a share of 1/ε∞ = 0.081 of exact exchange (with ε∞ from HSE06 in our DFT code); the meta-GGA r²SCAN; or the GGA PBEsol. With less exact exchange a trapped carrier tends to spread further. The cell has 216 sites, on r²SCAN's lattice from our DFT code, with the Γ point alone, a cutoff of 400 eV and the PAW files Ge_GW, Si_GW and Tc_sv_GW. The starting structure and the spin came from an earlier search over sites, shapes and spins, in r²SCAN and HSE06 in our DFT code. HSE06 relaxed it at that spin, aiming at forces under 0.05 eV/Å. Each method was then made self-consistent at that one structure and spin, from HSE06's orbitals. To show the one k-point's error, which is probably smaller in the hybrids, PBEsol was also run on a 2×2×2 Monkhorst–Pack mesh. The contact term includes VASP's perturbative term for the core's polarisation at Tc, which VASP finds with a GGA's potential in every method. It leaves out the frozen core's polarisation at Ge and Si. No quadrupole coupling is given for Ge, as the field gradient there depends too much on the PAW file or on spin–orbit coupling. The calculation is scalar-relativistic, with no spin–orbit coupling, and so has no g shift and no orbital term. It has no vibrations either. Nuclear spins, moments and abundances are from EasySpin's table, after Stone (IAEA INDC(NDS)-0658 and 0650).", "lab_check": "For transition-metal guests' own nuclei, the method missed its check against 28 measured couplings: HSE06's median error in a coupling's size was 39%, with 8 within 30%. DD-PBE0's was 39%, r²SCAN's 51% and PBEsol's 48%. Even the 16 d³ and d⁵ ions of V to Fe, which have little orbital moment, were all too small in size in HSE06, by 30 to 57%. The 5 d⁷ and d⁸ ions of Co, Ni and Cu, whose orbital term is left out, were all too large, by 15 to 216%. For nuclei other than transition-metal guests' own, the method passed its check against 73 measured couplings of 45 centres: HSE06's median error in a coupling's size was 7%, with 65 within 30%. DD-PBE0's was 7%, r²SCAN's 10% and PBEsol's 19%. HSE06's median error in 16 measured quadrupole couplings' sizes was 8%, and 58 of 71 centres had the point group of their source's model. Signs weren't checked, and many of the measured values were read from abstracts or from others' tables. Another 8 measured centres have no finished calculation.", "known_error": "In tests in HSE06 on a few centres, the largest coupling of the atom with the most spin changed by up to 7% in a cell twice as large (5 centres, in SiC, AlN, Si₃N₄ and HfO₂), by up to 3% with a higher cutoff and finer grids (9 centres), and by under 1% when relaxed further (10). In the first two of those tests, weaker couplings changed by up to 11% and 6%. All of those were at the Γ point. For five more centres in smaller cells of InGaZnO₄, In₂O₃ and ZnO, three of them at a mean-value point, the higher cutoff and finer grids changed none by over 4%. In narrower gaps the spin reaches further, and the errors are larger: for Se⁺ in Si, in PBEsol, 512 sites on a mesh changed the nearest Si's coupling by about 20%, and a weaker one by over a factor of two. Each PAW file was tested on a few small radicals or free ions, against all-electron X2C in PySCF in the same functional, with the coupling's operator by our own code. Each isotope below has VASP's error in a for the worst test with s-like spin, and for the worst with pure p or d spin, whose a comes from polarisation alone, where there was such a test. Those errors are percentages of the all-electron HSE06 value, and a positive one lies on the side away from zero. With p or d spin, much of r²SCAN's and PBEsol's difference from HSE06 in a is this error in the core's treatment, so b and the atoms' spins compare the functionals more fairly. The field gradients weren't tested in that way. Quadrupole couplings of B, Zn, Ga, Ge and In may be somewhat off. Searching 47 defects again, with three times the random moves, found a state that was over 0.1 eV lower at 5 of their 154 stable charges (3%), all in oxides.", "definitions": "Couplings are for H = S·A·I, with the state's whole spin S, and include the sign of the isotope's magnetic moment. The isotropic part a is the contact term. The axial part b is half of the dipolar principal value of largest size, so an axial tensor has a + 2b along its axis and a − b across it. At g = 2, 28.0 MHz splits a line by 1 mT. Vzz is the electric field gradient's principal value of largest size, and η is |Vxx − Vyy|/|Vzz|. In the methods other than HSE06, b and Vzz are from the principal values whose axes lie nearest to HSE06's. An atom's spin is the net spin, in electrons, of all the space that is nearer to it than to any other atom, so a vacancy's is shared among its neighbours. The parts by angular momentum are those within its PAW sphere, which misses much of a diffuse orbital and can take in some of a neighbour's. Places are in Å from the defect's middle. They and the axes are in the Cartesian frame of the primitive cell below. A small v is a vacancy.", "notes": ["In PBEsol most of the spin has spread or moved to other atoms than HSE06's, as when the level falls in a band, so the values there aren't of the same state.", "In PBEsol a level is partly filled, or a filled one lies above an empty one, so there the state isn't a gapped ground state at this spin.", "Spin lies in the d shell of Tc. Except in high-spin d⁵ and octahedral d³, the missing orbital term can change its couplings by up to a factor of three, or even their sign."], "structure_in_HSE06": {"in_words": "One Tc lies on a 4-fold site of Si, with 4 Ge at 2.42 to 2.43 Å.", "atoms_as_element_x_y_z_spin": ["Tc 0.00 0.00 0.00 1.08", "Ge 1.39 -1.40 1.40 -0.03", "Ge 1.40 1.40 -1.39 -0.03", "Ge -1.39 -1.41 -1.40 -0.03", "Ge -1.39 1.40 1.42 -0.03"]}, "spin_on_all_atoms_by_element": {"HSE06": {"Ge": -0.12, "Si": 0.04, "Tc": 1.08}, "DD-PBE0": {"Ge": -0.04, "Si": 0.09, "Tc": 0.95}, "r²SCAN": {"Ge": -0.09, "Si": 0.09, "Tc": 1.0}, "PBEsol": {"Ge": 0.32, "Si": 0.36, "Tc": 0.33}, "PBEsol on the mesh": {"Ge": 0.07, "Si": 0.18, "Tc": 0.75}}, "isotopes": {"⁹⁹Tc": {"I": "9/2", "γ/2π_MHz/T": 9.629, "Q_barn": -0.129, "natural_abundance_percent": 0.0, "tests_on_radicals": {"with pure d spin": {"all_electron_a_in_HSE06_MHz": -621, "VASP's_error_percent": {"HSE06": 1, "r²SCAN": 2, "PBEsol": 0}}}}, "²⁹Si": {"I": "1/2", "γ/2π_MHz/T": -8.465, "natural_abundance_percent": 4.6832, "tests_on_radicals": {"with s-like spin": {"all_electron_a_in_HSE06_MHz": -416, "VASP's_error_percent": {"HSE06": 1, "r²SCAN": -5, "PBEsol": 2}}, "with pure p spin": {"all_electron_a_in_HSE06_MHz": -145, "VASP's_error_percent": {"HSE06": 3, "r²SCAN": -15, "PBEsol": 8}}, "VASP's_error_in_b_in_HSE06_percent": -1}}, "⁷³Ge": {"I": "9/2", "γ/2π_MHz/T": -1.49, "Q_barn": -0.19, "natural_abundance_percent": 7.73, "tests_on_radicals": {"with s-like spin": {"all_electron_a_in_HSE06_MHz": -209, "VASP's_error_percent": {"HSE06": 1, "r²SCAN": -2, "PBEsol": 1}}, "with pure p spin": {"all_electron_a_in_HSE06_MHz": -60.2, "VASP's_error_percent": {"HSE06": -3, "r²SCAN": -14, "PBEsol": 0}}, "VASP's_error_in_b_in_HSE06_percent": 1}}}, "about_the_shells": "No symmetry was imposed on the runs. The approximate point group has those of the crystal's operations that keep the nearby atoms within 0.07 Å (0.2 Å in a flexible network, if its bonds match), and the main spins and their couplings within 15%, in HSE06 or on a mesh if one was run. Spins and tensors are averaged over it, since the supercell and its k-point often have less symmetry than the defect. Where they split like nuclei by more than that, the group found is too low. A shell is the nuclei of one element that lie about as far from the defect's middle and whose principal values match within about 5% of the largest, by symmetry or by chance. Its values are their mean, and its place, neighbours and axis are those of one of them. Only the defect's own atoms, those with the most spin and the most strongly coupled are given, and none that lies nearly as close to the defect's image in the next cell. The values are for one frozen structure, whose spin can be gathered on fewer atoms than ESR finds. A real centre that hops or tunnels between like distortions shows their average, and one on another of the host's sites may differ.", "approximate_point_group": "D2d", "shells": [{"nucleus": "⁹⁹Tc", "count": 1, "role": "the defect's own and the one with the most spin in HSE06", "place_Å": "0.00 0.00 0.00", "neighbours": "4 Ge at 2.42 to 2.43 Å", "spin_on_each_atom": {"HSE06": 1.082, "DD-PBE0": 0.948, "r²SCAN": 1.0, "PBEsol": 0.33, "PBEsol on the mesh": 0.754}, "spin_in_its_sphere_in_HSE06": {"s": 0.007, "p": -0.004, "d": 0.891}, "isotropic_a_MHz": {"HSE06": -198, "DD-PBE0": -145, "r²SCAN": -164, "PBEsol": -34.1, "PBEsol on the mesh": -75.5}, "core's_part_of_a_in_HSE06_MHz": -78.5, "axial_b_MHz": {"HSE06": 98.9, "DD-PBE0": 94.2, "r²SCAN": 78.5, "PBEsol": 31.0, "PBEsol on the mesh": 80.3}, "principal_values_in_HSE06_MHz": [-297, -297, -0.71], "axis_of_b_in_HSE06": "1.00 0.00 0.00", "quadrupole_coupling_eQVzz/h_MHz": {"HSE06": -37.3, "DD-PBE0": -34.9, "r²SCAN": -32.2, "PBEsol": -10.2, "PBEsol on the mesh": -29.2}, "η_in_HSE06": 0.0}, {"nucleus": "²⁹Si", "count": 4, "place_Å": "0.03 -2.79 -2.77", "from_the_nearest_atom_with_the_most_spin_Å": 3.93, "neighbours": "4 Ge at 2.40 to 2.41 Å", "spin_on_each_atom": {"HSE06": 0.016, "DD-PBE0": 0.021, "r²SCAN": 0.022, "PBEsol": 0.01, "PBEsol on the mesh": 0.022}, "spin_in_its_sphere_in_HSE06": {"s": 0.003, "p": 0.007}, "isotropic_a_MHz": {"HSE06": -24.6, "DD-PBE0": -26.5, "r²SCAN": -29.6, "PBEsol": -9.39, "PBEsol on the mesh": -25.5}, "axial_b_MHz": {"HSE06": -2.28, "DD-PBE0": -2.84, "r²SCAN": -2.96, "PBEsol": -1.01, "PBEsol on the mesh": -2.97}, "principal_values_in_HSE06_MHz": [-29.2, -22.4, -22.3], "axis_of_b_in_HSE06": "-0.53 0.60 0.60"}, {"nucleus": "⁷³Ge", "count": 4, "place_Å": "1.40 1.40 -1.39", "from_the_nearest_atom_with_the_most_spin_Å": 2.42, "neighbours": "3 Si at 2.40 to 2.41 Å and 1 Tc at 2.42 Å", "spin_on_each_atom": {"HSE06": -0.025, "DD-PBE0": -0.011, "r²SCAN": -0.02, "PBEsol": 0.0, "PBEsol on the mesh": -0.002}, "spin_in_its_sphere_in_HSE06": {"s": -0.006, "p": -0.027, "d": 0.006}, "isotropic_a_MHz": {"HSE06": 19.1, "DD-PBE0": 14.0, "r²SCAN": 14.3, "PBEsol": 4.58, "PBEsol on the mesh": 10.6}, "axial_b_MHz": {"HSE06": 1.62, "DD-PBE0": 0.95, "r²SCAN": 1.17, "PBEsol": 0.29, "PBEsol on the mesh": 0.69}, "principal_values_in_HSE06_MHz": [22.3, 17.8, 17.1], "axis_of_b_in_HSE06": "0.61 0.56 -0.56"}, {"nucleus": "²⁹Si", "count": 8, "place_Å": "2.79 -0.01 -2.77", "from_the_nearest_atom_with_the_most_spin_Å": 3.93, "neighbours": "4 Ge at 2.40 to 2.41 Å", "spin_on_each_atom": {"HSE06": 0.0, "DD-PBE0": 0.002, "r²SCAN": 0.002, "PBEsol": 0.003, "PBEsol on the mesh": 0.003}, "isotropic_a_MHz": {"HSE06": -2.37, "DD-PBE0": -2.22, "r²SCAN": -1.22, "PBEsol": -0.46, "PBEsol on the mesh": -2.37}, "axial_b_MHz": {"HSE06": -0.28, "DD-PBE0": -0.52, "r²SCAN": -0.52, "PBEsol": -0.16, "PBEsol on the mesh": -0.66}, "principal_values_in_HSE06_MHz": [-2.94, -2.21, -1.96], "axis_of_b_in_HSE06": "-0.51 0.31 0.80"}, {"nucleus": "²⁹Si", "count": 4, "place_Å": "0.01 -5.55 -5.54", "from_the_nearest_atom_with_the_most_spin_Å": 7.84, "neighbours": "4 Ge at 2.40 Å", "spin_on_each_atom": {"HSE06": 0.001, "DD-PBE0": 0.002, "r²SCAN": 0.002, "PBEsol": 0.004, "PBEsol on the mesh": 0.005}, "isotropic_a_MHz": {"HSE06": -0.92, "DD-PBE0": -1.36, "r²SCAN": -1.51, "PBEsol": -0.38, "PBEsol on the mesh": -1.49}, "axial_b_MHz": {"HSE06": -0.12, "DD-PBE0": -0.25, "r²SCAN": -0.25, "PBEsol": -0.2, "PBEsol on the mesh": -0.45}, "principal_values_in_HSE06_MHz": [-1.16, -0.88, -0.72], "axis_of_b_in_HSE06": "0.86 -0.36 -0.36"}, {"nucleus": "²⁹Si", "count": 8, "place_Å": "5.56 -0.01 -5.54", "from_the_nearest_atom_with_the_most_spin_Å": 7.85, "neighbours": "4 Ge at 2.40 Å", "spin_on_each_atom": {"HSE06": -0.001, "DD-PBE0": -0.001, "r²SCAN": -0.001, "PBEsol": 0.003, "PBEsol on the mesh": 0.0}, "spin_in_its_sphere_in_HSE06": {"p": -0.001}, "isotropic_a_MHz": {"HSE06": 0.68, "DD-PBE0": 0.6, "r²SCAN": 0.87, "PBEsol": 0.47, "PBEsol on the mesh": 0.44}, "axial_b_MHz": {"HSE06": 0.15, "DD-PBE0": 0.07, "r²SCAN": 0.09, "PBEsol": 0.12, "PBEsol on the mesh": -0.08}, "principal_values_in_HSE06_MHz": [0.98, 0.53, 0.52], "axis_of_b_in_HSE06": "0.68 -0.36 -0.64"}, {"nucleus": "⁷³Ge", "count": 8, "place_Å": "-4.17 4.16 1.40", "from_the_nearest_atom_with_the_most_spin_Å": 6.06, "neighbours": "4 Si at 2.40 to 2.41 Å", "spin_on_each_atom": {"HSE06": -0.003, "DD-PBE0": -0.001, "r²SCAN": -0.002, "PBEsol": 0.002, "PBEsol on the mesh": 0.0}, "spin_in_its_sphere_in_HSE06": {"p": -0.002}, "isotropic_a_MHz": {"HSE06": 0.45, "DD-PBE0": 0.21, "r²SCAN": 0.35, "PBEsol": 0.06, "PBEsol on the mesh": 0.27}, "axial_b_MHz": {"HSE06": 0.15, "DD-PBE0": 0.09, "r²SCAN": 0.11, "PBEsol": 0.09, "PBEsol on the mesh": 0.09}, "principal_values_in_HSE06_MHz": [0.76, 0.3, 0.3], "axis_of_b_in_HSE06": "-0.56 0.65 0.52"}], "agreement_between_methods": {"about": "Each is against HSE06. The overlap is 1 − Σ|s − s′|/Σ(|s| + |s′|) over all atoms, and is 1 where their spins are the same. The counts and the mean are over the shells above that have a principal value of 5 MHz or more in HSE06, and the mean is of the changes' sizes, in the principal value whose axis lies nearest to that of HSE06's largest.", "DD-PBE0": {"overlap_of_the_atoms'_spins": 0.89, "shells_with_the_same_sign_of_a": "3 of 3", "same_strongest_shell": true, "mean_change_in_the_largest_principal_value_percent": 20}, "r²SCAN": {"overlap_of_the_atoms'_spins": 0.93, "shells_with_the_same_sign_of_a": "3 of 3", "same_strongest_shell": true, "mean_change_in_the_largest_principal_value_percent": 22}, "PBEsol": {"overlap_of_the_atoms'_spins": 0.33, "shells_with_the_same_sign_of_a": "3 of 3", "same_strongest_shell": true, "mean_change_in_the_largest_principal_value_percent": 72}}, "host_crystal": {"space_group": "F-43m", "primitive_cell_Å": ["2.7734 -2.7734 0.0000", "-2.7734 0.0000 -2.7734", "2.7734 2.7734 0.0000"], "supercell_matrix": [[3, 6, 3], [3, 0, 3], [3, 0, -3]], "nearest_image_Å": 16.6}, "run_times": ["a rough start in PBEsol or PBEsol+U, an HSE06 relaxation, and the couplings in HSE06 and then in the three other methods, and in PBEsol on a mesh, in VASP (216 atoms): 16,739 s on 32 vCPUs (Intel Xeon)."]}